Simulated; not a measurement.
{"formula": "BaSn2F6", "space_group": "C2/c", "property": "refractive index and optical absorption", "method": {"name": "r²SCAN by independent particles, moved to HSE06's gap, without excitons, local fields, phonons or spin–orbit coupling", "program": "dft", "known_error": "In our tests on 54 crystals with direct gaps over 1.2 eV, it missed the refractive index measured below the gap by 3% on average, while Abbe numbers were about a quarter too high, and absorption near the edge was often only half the measured."}, "notes": ["The onsets rest on HSE06's gap, which is too narrow in such halides, and leave out excitons, which lower a real edge and so take back part of that error. In our tests on five, that gap lay from 1.5 eV under the measured edge of absorption to 0.3 above it.", "Coordinates of k are in the reciprocal axes of the conventional cell.", "The remaining notes are on the crystal's structure and ground state.", "The gap of a halide in r²SCAN is typically 25 to 35% too narrow, by our tests."], "structure": {"cell": {"a": 11.934, "b": 8.185, "c": 8.412, "beta": 126.37}, "sites": [["Ba", "4e", 0, 0.1396, 0.25], ["Sn", "8f", 0.1615, 0.4064, 0.7434], ["F", "8f", 0.0866, 0.3648, 0.1184], ["F", "8f", 0.14, 0.0066, 0.6082], ["F", "8f", 0.1941, 0.3821, 0.5268]], "relaxed_in": "r²SCAN", "starting_structure": "a calculated one from the Alexandria database"}, "values": {"refractive_index_at_long_wavelengths": 1.71, "electronic_permittivity": 2.93, "refractive_index_at_589_nm": 1.75, "refractive_index_at_589_nm_by_polarisation": {"along b": 1.72, "at 7° from c": 1.75, "nearly perpendicular to the bc plane": 1.78}, "birefringence_at_long_wavelengths": 0.049, "birefringence_at_589_nm": 0.06, "abbe_number": 27, "onset_of_direct_absorption_at_1_per_μm_eV": 5.05, "onset_above_band_gap_eV": 0.14, "onset_of_direct_absorption_at_10_per_μm_eV": 5.15, "direct_absorption_at_589_nm_per_μm": 0, "efficiency_of_an_ideal_solar_cell_0.5_μm_thick_by_direct_absorption_percent": 0.0}, "ground_state": {"method": "r²SCAN", "program": "dft", "energy_above_hull_meV_per_atom": 0, "magnetic_order": "none"}, "notes_on_the_results": {"notes": ["Every transition is moved up by 0.66 eV, which makes the least direct gap 5.05 eV, as in HSE06. The band gap in HSE06 is 4.91 eV, and without phonons nothing is absorbed between the two.", "The transition across r²SCAN's least direct gap, at a point near k = (0, 0.53, 0), is allowed: its Kane energy 2|p|²/m is 1.01 eV, as a mean over polarisations.", "The polarisations' onsets lie close together: their spread, from where one reaches 1 per μm to where all do, is 0.04 eV.", "Up to 12 eV, the mean ε₂, smoothed, has peaks of 3.9 at 6.2 eV and 2.0 at 9.5 eV."]}, "run_times": {"this_property": ["HSE06 single point with band energies (18 atoms, 16 k-points, bands at 7 k-points): 30 s on 16 vCPUs (AMD EPYC).", "r²SCAN single point with independent-particle optics, 2 runs (18 atoms, 60 k-points): 39 s (1 k-point for the optics, 46 empty bands) and 20 min (76 empty bands) on 4 vCPUs (AMD EPYC).", "Together these used 90 vCPU-minutes."]}}